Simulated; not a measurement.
{"formula": "La2Pd2In3", "space_group": "C2/m", "property": "Bader charges", "method": {"name": "r²SCAN, with Bader's analysis of the density", "program": "our DFT code", "known_error": "In our tests on over 100 crystals, our DFT code's and VASP's mean charges of an element differed by 0.01 e in the median, and by about 0.3 e at most, in perchlorates, where our DFT code's match a calculation with all the electrons."}, "notes": ["Sites are numbered by element in the order of the structure's list, and are given only where an element's atoms differ by 0.05 e or more.", "A Bader charge is not an oxidation state: in a salt it's usually smaller, and in an alloy it also counts how the atoms share the space.", "Our own script averages the atoms' charges, and gives any maximum of the density on a bond between two like atoms of a non-metal or metalloid to those atoms.", "Electrons between the atoms, as in an electride, count as an atom's unless the density has a maximum there."], "values": {"mean_charges_e": {"La": 1.37, "Pd": -1.08, "In": -0.19}, "charges_of_unlike_sites_e": {"In1": -0.34, "In2": -0.11}, "mean_basin_volumes_Å3": {"La": 24.0, "Pd": 23.7, "In": 24.5}}, "structure": {"cell": {"a": 10.667, "b": 4.591, "c": 7.532, "beta": 113.81}, "sites": [["La", "4i", 0.3552, 0, 0.2131], ["Pd", "4i", 0.3584, 0, 0.7841], ["In", "2a", 0, 0, 0], ["In", "4i", 0.1268, 0, 0.4405]], "relaxed_in": "r²SCAN", "starting_structure": "a calculated one from the Alexandria database"}, "ground_state": {"method": "r²SCAN", "program": "our DFT code", "energy_above_hull_meV_per_atom": 54, "magnetic_order": "none"}, "run_times": {"this_property": ["Our DFT code, r²SCAN single point with Bader charges (7 atoms, 525 k-points): 16 s on 16 vCPUs (Intel Xeon)."]}}